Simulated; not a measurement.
{"formula": "MnSb", "space_group": "P6_3/mmc", "property": "relaxed structure and formation energy", "method": {"name": "r²SCAN", "program": "dft", "known_error": "On magnetic metals in our tests, it missed measured formation enthalpies by 0.08 eV per atom and volumes by 2% on average."}, "notes": ["A learned potential took the relaxation's first steps, and DFT finished it. No distortion of lower symmetry was looked for, except any that an order of spins or orbitals brings, so the crystal may be unstable against one.", "The values with spin–orbit coupling rest on a further run, with no atom moved and the spins started along c. All the others leave it out.", "The hull is built from a list of measured and predicted phases of these elements, in the same method. Most of those were relaxed by a learned potential and then loosely by DFT, which in a few left the potential's cell as it was.", "In our tests the cohesive energies of 22 transition metals missed by 0.4 eV per atom on average, and a compound carries its elements' errors in proportion.", "The states at the Fermi level are averaged over about 0.1 eV.", "The relaxed crystal is itself among the listed phases, one from the Materials Project.", "r²SCAN can give a metal moments that are too large, or that the real one lacks, and can choose the wrong order.", "r²SCAN's large moments on Mn made several metals' volumes over 5% too large in our tests."], "values": {"formation_energy_eV_per_atom": -0.235, "energy_above_hull_meV_per_atom": 0, "cohesive_energy_eV_per_atom": 3.12, "band_gap_eV": 0.0, "states_at_fermi_level_per_eV_per_atom": 0.41, "unenhanced_sommerfeld_coefficient_mJ_per_K2_per_mol_of_atoms": 0.96, "density_g_per_cm3": 6.79, "volume_Å3_per_atom": 21.61, "magnetic_order": "ferromagnetic", "kind_of_order_is_decided_in_this_method": true, "net_moment_μB_per_formula_unit": 3.72, "formation_energy_with_spin_orbit_eV_per_atom": -0.234, "band_gap_with_spin_orbit_eV": 0.0, "states_at_fermi_level_with_spin_orbit_per_eV_per_atom": 0.39, "dimensions_of_bonding": 3, "is_polar": false, "nearest_neighbours_Å": {"Mn–Sb": 2.8}, "neighbours": {"Mn": "6 Sb at 2.80 Å and 2 Mn at 2.90 Å", "Sb": "6 Mn at 2.80 Å [distorted trigonal prism]"}, "shortest_distances_of_other_pairs_Å": {"Sb–Sb": 3.76}, "lowest_mixture_of_other_formulas": [{"formula": "Mn27Sb26", "space_group": "P1", "share_of_atoms": 0.982, "formation_energy_eV_per_atom": -0.216, "structure_is_from": "the Materials Project"}, {"formula": "Sb", "share_of_atoms": 0.018}], "energy_above_that_mixture_meV_per_atom": -22}, "measured": ["Measured at an unlisted temperature: a = 4.130 Å and c = 5.800 Å (Physica Status Solidi, Sectio A: Applied Research 47, K55, 1978; COD 1539189). The relaxed volume is 0.9% larger.", "The measured enthalpy of formation is −0.26 eV per atom, at 298 K, taken here to be of the form with space group P6_3/mmc (quoted by Stevanović et al., Physical Review B, 2012).", "The measured magnetic order is ferromagnetic (quoted by Williams et al., arXiv:1603.02750, 2016).", "The measured net moment is 3.6 μB per formula unit (quoted by Oveshnikov et al., Beilstein Journal of Nanotechnology, 2018).", "The measured Curie temperature is 587 K, on a polycrystal (quoted by Taylor et al., arXiv:1504.07145, 2015).", "The measured direction of the moments is in the basal plane, from magnetisation curves, on single-crystal inclusions in InSb (Dmitriev et al., 2024).", "A measured enthalpy of formation is usually for about 298 K, and from the elements in their standard states. It includes zero-point motion and the heat that the compound and its elements take up from 0 K, which a calculated formation energy leaves out.", "A real order can be non-collinear, or repeat over a longer distance than any of the few arrangements that are calculated.", "A measured moment includes the orbital part, which a calculation without spin–orbit coupling leaves out.", "Measured: density 6.9 g/cm³.", "Measured: formation enthalpy -27.2 kJ/mol (hexagonal, 298 K).", "Measured: saturation moment per atom 1.75 μB (NiAs type, extrapolated to 0 K).", "Measured: saturation moment per atom 1.75 μB (0 K).", "Measured: volume 21.26 Å³/atom (diffraction).", "Measured: volume 21.42 Å³/atom (diffraction)."], "structure": {"cell": {"a": 4.147, "c": 5.804}, "sites": [["Mn", "2a", 0, 0, 0], ["Sb", "2c", "1/3", "2/3", 0.25]], "relaxed_in": "r²SCAN", "before_relaxation": {"source": "a measured one from the Crystallography Open Database", "space_group": "P6_3/mmc", "cell": {"a": 4.13, "c": 5.8}, "sites": [["Mn", "2a", 0, 0, 0], ["Sb", "2c", "1/3", "2/3", 0.25]]}}, "notes_on_the_results": {"notes": ["The formation energy is relative to antiferromagnetic δ-Mn (lower in r²SCAN than its usual form) and rhombohedral Sb.", "An estimate puts this formula's other structure higher. It rests on a stored DFT result in the DFT code's r²SCAN+rVV10, shifted by a fit to the scale of the DFT code's r²SCAN. Only the shift depends on a structure that a learned potential relaxed. The nearest is in space group Fm-3m, and is estimated to lie about 145 meV per atom higher."]}, "run_times": {"relaxation_and_ground_state": ["r²SCAN single point, 8 runs (spin-polarised): from 6 s (4 atoms, 700 k-points, light settings) to 21 s (8 atoms, 400 k-points, light settings) on 4 vCPUs, summing to 99 s.", "r²SCAN single point, 2 runs (8 atoms, spin-polarised): 8 s (540 k-points) and 25 s (432 k-points, light settings) on 16 vCPUs (AMD EPYC).", "r²SCAN relaxation, 2 runs (4 atoms, 567 k-points, spin-polarised): 40 s (2 steps) and 50 s (7 steps) on 4 vCPUs.", "r²SCAN relaxation, 2 runs (spin-polarised, 5 steps): 36 s (8 atoms, 210 k-points) and 39 s (4 atoms, 3,072 k-points) on 16 vCPUs (AMD EPYC).", "r²SCAN single point with band energies (4 atoms, 3,072 k-points, bands at 218 k-points, spin-polarised): 12 s on 16 vCPUs (AMD EPYC).", "r²SCAN single point with density of states (4 atoms, 1,960 k-points, spin-polarised): 40 s on 4 vCPUs (AMD EPYC).", "r²SCAN+SOC single point with density of states (4 atoms, 1,960 k-points): 35 s on 16 vCPUs (AMD EPYC).", "Together these used 57 vCPU-minutes."]}}